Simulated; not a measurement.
{"material": "Au(111) on MoN(10−11) (δ-MoN structure)", "family": "metal films on conducting carbides and nitrides", "design": {"metal": "Au(111)", "substrate": "MoN(10-11)"}, "interface": "Au(111) on MoN(10−11) (δ-MoN structure)", "metal_structure": "fcc", "model": "A clean film on a clean face, at 0 K. It is strained to a common cell with at least six of its atoms to a layer, and never to a smaller one or a multiple of that, even where the two lattices match, so it usually meets the face at many different sites. The work of adhesion is the work to part them, or twice the metal's surface energy if that is less. The contact angle follows from it by the Young–Dupré equation.", "method": "r²SCAN+rVV10 with PAW at 450 eV, in the DFT code. The learned potential PET-MAD searched for the face's reconstruction and the film's placing, and DFT relaxed the lowest that it found, with the ceramic's lower half held and the film's outer layers rigid. There is no dipole correction. Each material's crystal and surface energy, and an insulator's band edges, were calculated once beforehand, and aren't among this design's timed runs.", "check_against_measurements": {"summary": "The work of adhesion was compared with published wetting, mostly read at second hand (Samsonov 1980, Xiao 1996, Nicholas 1998, Frage 2002, and others). Nearly all is of liquid drops, whose works were divided by 0.78, the median ratio of the liquids' measured tensions to the calculated surface energies. Only six pairs on these crystals were scored, too few for a verdict. Changes between Ag, Cu, Co and Ni on TiN were 0.89 J/m² off, against 1.68 for predicting none. The one change of substrate was 2.7 J/m² off, against a single doubtful angle for Co on ZrN, so the least change is supported only for a change of metal. On TiN and TiC, Ag, Cu, Co and Sn came out 0.5 to 1.2 J/m² too high. Pairs that reacted in the laboratory or were disputed were left out, though some are allowed here, such as Co on TiC. The angle was not scored, and the height is unchecked. Those six are all on the rock salt structure. Two that were found later, Cu on Mo₂C and Ag on Ti₂SnC, were missed by 0.1 and 0.2 J/m². The second was calculated to wet fully, so its value is just twice silver's surface energy. The other structures are unchecked, as are films of Sb, Bi and compounds.", "properties": {"work of adhesion": {"bar": "missed, with an error in a change of 1.30 J/m² where at most 0.45 was allowed, on 4 independent changes where 8 were needed", "least_change_taken_as_resolved": "1.5 J/m²"}}}, "work_of_adhesion_J_per_m2": 2.39, "work_to_part_J_per_m2": 2.39, "work_to_part_before_sides_relax_J_per_m2": 2.59, "work_to_part_by_PET_MAD_J_per_m2": 1.59, "given_back_as_sides_relax_J_per_m2": {"film": 0.09, "ceramic": 0.11}, "contact_angle_degrees": 17, "metal_surface_energy_J_per_m2": 1.22, "ceramic_surface_energy_mean_of_both_faces_J_per_m2": 2.66, "first_layer_above_highest_ceramic_atom_angstrom": 2.19, "first_layer_to_nearest_ceramic_atom": {"Au–N": {"least_angstrom": 2.34, "mean_angstrom": 2.92, "film_atoms": 12, "film_atoms_near_the_least": 4, "near_means_within_angstrom": 0.35}, "Au–Mo": {"least_angstrom": 2.72, "mean_angstrom": 2.94, "film_atoms": 12, "film_atoms_near_the_least": 8, "near_means_within_angstrom": 0.35}}, "in_the_top_angstrom_of_a_cell_of_the_bare_face": "4 N and 4 Mo", "area_angstrom2": 85.9, "film_principal_strains": [-0.0042, -0.013], "angle_as_laid_between_film_shortest_in_plane_bond_and_face_shortest_repeat_degrees": 0.0, "k_mesh": [5, 2, 1], "crystals": ["MoN is indexed in P63mc, with a = 5.723 Å, c = 5.630 Å, as DFT relaxed it. It started from the Crystallography Open Database's entry 1532798, which PET-MAD relaxed first."], "structure_relaxed_by_PET_MAD": {"cell_angstrom": [[-2.04, 5.347, 0.0], [-14.016, -5.347, 0.0], [0.0, 0.0, 30.484]], "elements": ["N", "N", "N", "N", "Mo", "Mo", "Mo", "Mo", "Mo", "Mo", "Mo", "Mo", "N", "N", "N", "N", "N", "N", "N", "N", "Mo", "Mo", "Mo", "Mo", "Mo", "Mo", "Mo", "Mo", "N", "N", "N", "N", "N", "N", "N", "N", "Mo", "Mo", "Mo", "Mo", "Mo", "Mo", "Mo", "Mo", "N", "N", "N", "N", "N", "N", "N", "N", "Mo", "Mo", "Mo", "Mo", "Mo", "Mo", "Mo", "Mo", "N", "N", "N", "N", "N", "N", "N", "N", "Mo", "Mo", "Mo", "Mo", "Mo", "Mo", "Mo", "Mo", "N", "N", "N", "N", "N", "N", "N", "N", "Mo", "Mo", "Mo", "Mo", "Mo", "Mo", "Mo", "Mo", "N", "N", "N", "N", "Au", "Au", "Au", "Au", "Au", "Au", "Au", "Au", "Au", "Au", "Au", "Au", "Au", "Au", "Au", "Au", "Au", "Au", "Au", "Au", "Au", "Au", "Au", "Au", "Au", "Au", "Au", "Au", "Au", "Au", "Au", "Au", "Au", "Au", "Au", "Au", "Au", "Au", "Au", "Au", "Au", "Au", "Au", "Au", "Au", "Au", "Au", "Au"], "positions_angstrom": [[-5.031, 4.206, 5.5], [-11.019, -1.142, 5.5], [-4.025, 1.526, 5.52], [-12.053, 1.526, 5.52], [-1.941, 2.321, 5.948], [-9.969, 2.321, 5.948], [-4.831, -0.323, 5.96], [-12.859, -0.323, 5.96], [-5.856, 2.369, 5.959], [-11.844, -2.978, 5.959], [-2.977, 4.99, 5.964], [-8.965, -0.358, 5.964], [-6.966, 0.403, 6.04], [-14.994, 0.403, 6.04], [-5.957, -2.271, 6.036], [-13.986, -2.271, 6.036], [-1.997, 0.79, 7.403], [-10.025, 0.79, 7.403], [-3.0, 3.429, 7.4], [-8.989, -1.918, 7.4], [-5.073, 4.184, 7.582], [-11.061, -1.164, 7.582], [-7.022, -1.127, 7.509], [-15.05, -1.127, 7.509], [-8.029, 1.51, 7.502], [-14.017, -3.837, 7.502], [-4.049, 1.525, 7.6], [-10.037, -3.823, 7.6], [-6.006, 2.297, 8.037], [-11.995, -3.05, 8.037], [-4.983, -0.368, 8.037], [-13.012, -0.368, 8.037], [-8.805, 2.761, 9.15], [-14.794, -2.587, 9.15], [-7.881, 0.061, 9.165], [-13.87, -5.287, 9.165], [-5.819, 0.828, 9.644], [-13.848, 0.828, 9.644], [-2.784, 3.406, 9.602], [-8.772, -1.941, 9.602], [-1.848, 0.952, 9.602], [-9.876, 0.952, 9.602], [-4.758, -1.815, 9.653], [-12.786, -1.815, 9.653], [-2.736, -1.044, 9.768], [-10.764, -1.044, 9.768], [-3.882, 1.582, 9.885], [-9.87, -3.766, 9.885], [-5.91, -0.727, 11.132], [-13.936, -0.735, 11.131], [-6.907, 1.968, 11.12], [-12.892, -3.388, 11.121], [-8.962, 2.679, 11.313], [-14.944, -2.684, 11.313], [-4.929, 2.782, 11.306], [-10.917, -2.569, 11.305], [-3.874, -0.013, 11.302], [-11.901, -0.016, 11.303], [-7.982, 0.071, 11.292], [-13.965, -5.293, 11.292], [-1.912, 0.795, 11.787], [-9.946, 0.81, 11.787], [-2.898, 3.482, 11.78], [-8.892, -1.851, 11.779], [-4.698, 1.278, 12.904], [-10.68, -4.089, 12.905], [-5.759, 3.943, 12.957], [-11.74, -1.425, 12.955], [-3.709, 4.684, 13.48], [-9.708, -0.638, 13.476], [-6.684, 2.017, 13.336], [-12.662, -3.364, 13.338], [-5.71, -0.579, 13.331], [-13.723, -0.614, 13.33], [-2.688, 2.03, 13.475], [-8.687, -3.291, 13.476], [-8.746, 2.818, 13.538], [-14.711, -2.585, 13.539], [-7.754, 0.142, 13.55], [-13.72, -5.263, 13.55], [-3.797, 3.14, 14.856], [-9.79, -2.193, 14.856], [-2.744, 0.478, 14.87], [-10.776, 0.49, 14.869], [-4.848, 1.179, 15.061], [-12.872, 1.143, 15.059], [-0.739, 1.234, 15.057], [-8.784, 1.281, 15.058], [-1.763, 3.883, 15.06], [-7.772, -1.415, 15.057], [-5.928, 3.94, 15.064], [-11.89, -1.436, 15.065], [-5.768, -0.649, 15.391], [-13.78, -0.685, 15.39], [-6.728, 2.05, 15.388], [-12.702, -3.33, 15.391], [-8.724, 0.117, 17.521], [-9.753, 2.785, 17.522], [-11.705, 0.838, 17.702], [-13.556, -1.214, 17.808], [-12.715, 3.52, 17.703], [-14.577, 1.461, 17.798], [-16.515, -0.534, 17.516], [-18.239, -3.06, 17.702], [-17.527, 2.141, 17.519], [-19.265, -0.388, 17.701], [-6.979, 2.579, 17.808], [-7.996, 5.254, 17.805], [-7.301, 0.974, 20.167], [-8.321, 3.648, 20.167], [-10.109, 1.42, 20.104], [-11.955, -0.741, 20.186], [-11.128, 4.093, 20.103], [-12.975, 1.933, 20.181], [-14.872, -0.222, 20.165], [-16.668, -2.423, 20.101], [-15.891, 2.45, 20.165], [-17.689, 0.25, 20.1], [-19.485, -2.042, 20.183], [-20.506, 0.632, 20.183], [-5.748, 1.647, 22.617], [-6.768, 4.321, 22.617], [-8.594, 2.093, 22.617], [-10.42, -0.135, 22.617], [-9.614, 4.766, 22.617], [-11.44, 2.538, 22.617], [-13.266, 0.31, 22.617], [-15.092, -1.918, 22.617], [-14.286, 2.984, 22.617], [-16.112, 0.756, 22.617], [-17.938, -1.472, 22.617], [-18.959, 1.201, 22.617], [-8.863, 0.459, 24.984], [-9.883, 3.132, 24.984], [-11.709, 0.904, 24.984], [-13.535, -1.324, 24.984], [-12.729, 3.578, 24.984], [-14.555, 1.35, 24.984], [-16.381, -0.878, 24.984], [-18.207, -3.106, 24.984], [-17.401, 1.796, 24.984], [-19.227, -0.432, 24.984], [-7.037, 2.687, 24.984], [-8.057, 5.361, 24.984]]}, "structure_relaxed_by_DFT": {"cell_angstrom": [[-2.04, 5.347, 0.0], [-14.016, -5.347, 0.0], [0.0, 0.0, 30.484]], "elements": ["N", "N", "N", "N", "Mo", "Mo", "Mo", "Mo", "Mo", "Mo", "Mo", "Mo", "N", "N", "N", "N", "N", "N", "N", "N", "Mo", "Mo", "Mo", "Mo", "Mo", "Mo", "Mo", "Mo", "N", "N", "N", "N", "N", "N", "N", "N", "Mo", "Mo", "Mo", "Mo", "Mo", "Mo", "Mo", "Mo", "N", "N", "N", "N", "N", "N", "N", "N", "Mo", "Mo", "Mo", "Mo", "Mo", "Mo", "Mo", "Mo", "N", "N", "N", "N", "N", "N", "N", "N", "Mo", "Mo", "Mo", "Mo", "Mo", "Mo", "Mo", "Mo", "N", "N", "N", "N", "N", "N", "N", "N", "Mo", "Mo", "Mo", "Mo", "Mo", "Mo", "Mo", "Mo", "N", "N", "N", "N", "Au", "Au", "Au", "Au", "Au", "Au", "Au", "Au", "Au", "Au", "Au", "Au", "Au", "Au", "Au", "Au", "Au", "Au", "Au", "Au", "Au", "Au", "Au", "Au", "Au", "Au", "Au", "Au", "Au", "Au", "Au", "Au", "Au", "Au", "Au", "Au", "Au", "Au", "Au", "Au", "Au", "Au", "Au", "Au", "Au", "Au", "Au", "Au"], "positions_angstrom": [[-5.031, 4.206, 5.5], [-11.019, -1.142, 5.5], [-4.025, 1.526, 5.52], [-12.053, 1.526, 5.52], [-1.941, 2.321, 5.948], [-9.969, 2.321, 5.948], [-4.831, -0.323, 5.96], [-12.859, -0.323, 5.96], [-5.856, 2.369, 5.959], [-11.844, -2.978, 5.959], [-2.977, 4.99, 5.964], [-8.965, -0.358, 5.964], [-6.966, 0.403, 6.04], [-14.994, 0.403, 6.04], [-5.957, -2.271, 6.036], [-13.986, -2.271, 6.036], [-1.997, 0.79, 7.403], [-10.025, 0.79, 7.403], [-3.0, 3.429, 7.4], [-8.989, -1.918, 7.4], [-5.073, 4.184, 7.582], [-11.061, -1.164, 7.582], [-7.022, -1.127, 7.509], [-15.05, -1.127, 7.509], [-8.029, 1.51, 7.502], [-14.017, -3.837, 7.502], [-4.049, 1.525, 7.6], [-10.037, -3.823, 7.6], [-6.006, 2.297, 8.037], [-11.995, -3.05, 8.037], [-4.983, -0.368, 8.037], [-13.012, -0.368, 8.037], [-8.805, 2.761, 9.15], [-14.794, -2.587, 9.15], [-7.881, 0.061, 9.165], [-13.87, -5.287, 9.165], [-5.819, 0.828, 9.644], [-13.848, 0.828, 9.644], [-2.784, 3.406, 9.602], [-8.772, -1.941, 9.602], [-1.848, 0.952, 9.602], [-9.876, 0.952, 9.602], [-4.758, -1.815, 9.653], [-12.786, -1.815, 9.653], [-2.736, -1.044, 9.768], [-10.764, -1.044, 9.768], [-3.882, 1.582, 9.885], [-9.87, -3.766, 9.885], [-5.908, -0.734, 11.12], [-13.934, -0.742, 11.12], [-6.89, 1.976, 11.125], [-12.874, -3.378, 11.126], [-8.92, 2.656, 11.316], [-14.902, -2.707, 11.317], [-4.932, 2.792, 11.312], [-10.918, -2.559, 11.31], [-3.876, -0.021, 11.305], [-11.902, -0.025, 11.307], [-7.958, 0.09, 11.299], [-13.942, -5.267, 11.298], [-1.902, 0.797, 11.785], [-9.934, 0.812, 11.784], [-2.861, 3.484, 11.773], [-8.855, -1.851, 11.773], [-4.701, 1.278, 12.871], [-10.683, -4.089, 12.871], [-5.757, 3.937, 12.935], [-11.736, -1.433, 12.935], [-3.674, 4.702, 13.456], [-9.668, -0.63, 13.455], [-6.675, 2.002, 13.328], [-12.652, -3.378, 13.329], [-5.697, -0.567, 13.327], [-13.711, -0.598, 13.326], [-2.651, 2.039, 13.47], [-8.645, -3.294, 13.469], [-8.718, 2.819, 13.53], [-14.684, -2.588, 13.531], [-7.731, 0.149, 13.518], [-13.696, -5.257, 13.518], [-3.779, 3.148, 14.788], [-9.767, -2.198, 14.788], [-2.753, 0.469, 14.787], [-10.781, 0.47, 14.788], [-4.877, 1.215, 15.015], [-12.888, 1.169, 15.014], [-0.733, 1.229, 15.045], [-8.78, 1.277, 15.045], [-1.744, 3.885, 15.04], [-7.75, -1.417, 15.039], [-5.904, 3.9, 15.007], [-11.873, -1.495, 15.008], [-5.723, -0.63, 15.4], [-13.731, -0.68, 15.398], [-6.733, 2.045, 15.4], [-12.702, -3.353, 15.403], [-8.729, 0.031, 17.468], [-9.755, 2.706, 17.467], [-11.736, 0.828, 17.616], [-13.645, -1.141, 17.698], [-12.75, 3.505, 17.616], [-14.66, 1.534, 17.695], [-16.558, -0.501, 17.466], [-18.268, -3.08, 17.616], [-17.579, 2.172, 17.471], [-19.283, -0.406, 17.612], [-6.987, 2.457, 17.698], [-8.0, 5.135, 17.694], [-7.333, 0.922, 20.04], [-8.352, 3.597, 20.037], [-10.143, 1.374, 19.992], [-12.002, -0.768, 20.05], [-11.163, 4.048, 19.995], [-13.022, 1.906, 20.049], [-14.926, -0.218, 20.04], [-16.721, -2.426, 19.993], [-15.944, 2.456, 20.038], [-17.741, 0.249, 19.992], [-19.535, -2.065, 20.049], [-20.554, 0.608, 20.049], [-5.795, 1.624, 22.422], [-6.815, 4.298, 22.422], [-8.641, 2.07, 22.422], [-10.467, -0.158, 22.422], [-9.661, 4.744, 22.422], [-11.487, 2.516, 22.422], [-13.313, 0.288, 22.422], [-15.139, -1.941, 22.422], [-14.333, 2.961, 22.422], [-16.159, 0.733, 22.422], [-17.985, -1.495, 22.422], [-19.005, 1.179, 22.422], [-8.909, 0.436, 24.79], [-9.929, 3.11, 24.79], [-11.755, 0.882, 24.79], [-13.582, -1.346, 24.79], [-12.776, 3.555, 24.79], [-14.602, 1.327, 24.79], [-16.428, -0.901, 24.79], [-18.254, -3.129, 24.79], [-17.448, 1.773, 24.79], [-19.274, -0.455, 24.79], [-7.083, 2.664, 24.79], [-8.103, 5.338, 24.79]]}, "run_times": ["search of a film's placings with PET-MAD (144 atoms): 84 s on 16 vCPUs (AMD EPYC).", "r²SCAN+rVV10 relaxation of a slab, 5 runs (48 to 144 atoms): 73 to 704 s each on 16 vCPUs (AMD EPYC)."]}